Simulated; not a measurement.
{"film": "amorphous InGaZnO₄", "defect": "one added H", "method": "Plane-wave PAW DFT in VASP 6.6.1, with the potentials In_d, Ga_d_GW, Zn, O and H, at 450 eV, in a periodic amorphous cell of about 72 metal atoms, made self-consistent at the one k-point (¼, ¼, ¼). Each run begins with a rough one in PBEsol, which in a charged cell gives a BRMIX warning, as it starts from neutral atoms. Every run is a single point at a structure that r²SCAN relaxed in our DFT code, in a cell that a learned potential had quenched. A defect's structure is a minimum from a search about one site. It needn't be the lowest there, nor its charge the stable one. The cell has one defect for about 100 O, and a uniform background cancels any charge. Its O are matched to the perfect film's by the least movement, which also names any vacant site, and a distance from the defect is from the nearest of that site and its H. r²SCAN and LAK are meta-GGAs, and HSE06 is a screened hybrid. A quadrupole coupling, as NMR sees it, is C_Q = eQV_zz/h, where V_zz is the largest principal value in size of the electric field gradient at the nucleus, with the atoms at rest and no spin. η is that tensor's asymmetry, from 0 to 1, and near 1 the sign of C_Q means little. Q is 2.85783 for ²H, −25.58 for ¹⁷O, 772 for ¹¹⁵In, 107 for ⁷¹Ga and 122 for ⁶⁷Zn, in mb (Pyykkö, Mol. Phys. 116, 1328, 2018), the last good to 8%. The cores are frozen, so their polarisation is left out. The atoms described are any H, any hydroxyl's O, the nearest metal to any H on metal and, where electrons are trapped, the nearby metal or pair of metals whose spheres gain most s electrons in r²SCAN. Beside an H, those must also match the metals that hold the electrons in our DFT code. If that leaves no O or no metal, the most changed one is added, which is that within 4 Å whose 1s level the defect moves most, up or down. In, Ga and Zn count as bonded to O within 2.65, 2.35 and 2.5 Å, and to H within 2.45, 2.2 and 2.25, and H to O within 1.3.", "film's_making": "The film is modelled by 8 cubic, periodic and stoichiometric cells of 168 atoms, with no surface and no hydrogen of their own. A learned potential cooled each from a melt, at 10 K/ps from 1,900 to 700 K, at no pressure. r²SCAN relaxed the cells to zero pressure, though a cube keeps a shear stress of about 1 GPa, and aged them: it put a vacancy (neutral, and +2) or a proton at each O, or a hydride beside each metal atom, relaxed, undid that and relaxed again, and kept any form that was over 0.04 eV lower with no O–O or metal–metal bond. A wider search can still find lower ones. A sputtered or ALD film isn't made so, and its structure may differ.", "known_errors": "Against PySCF's r²SCAN with all electrons in 11 small molecules, the gradients at In, Ga and Zn were on average 10 to 12% too small with the usual potentials, and 2 to 4% with semicore ones, which free the next s and p shells. With either they were about 4% too small at O, and 3% too large at H. In four cells of amorphous InGaZnO₄, semicore potentials raised In's by 10%, Ga's by 9% and Zn's by 4%. No value here is corrected for that. In five defects' cells with the usual potentials, a cutoff of 600 eV or four k-points moved an element's in r²SCAN by under 1% on average. No larger cell was tried, and no second code has repeated a film.", "lab_check": "Against seven measured couplings of Zn, Ga and O in crystalline oxides and hydroxides, r²SCAN's median miss was 20%, which misses our bar of 15%, LAK's 20% and HSE06's 18%. r²SCAN's were 20 to 26% too small at three Ga, 43% at the one Zn, and up to 17% too large at three O. With semicore potentials, which we tried afterwards, its median miss was 18%. We found none at In or H, or in a film.", "series": "Quadrupole couplings: added H atoms in amorphous InGaZnO₄", "cell": {"name": "cell 1, site 157", "atoms_with_no_defect": "In24 Ga24 Zn24 O96", "side_Å": 12.93, "film's_density_g/cm³": 5.84}, "charge": "−1", "hydrogen_is": "H on metal", "atoms_within_4_Å_of_the_defect_or_described_below,_by_their_numbers_in_this_cell,_xyz_in_Å": "H 168: 0.00 0.00 0.00; Zn 64: -0.84 0.67 -1.16; Zn 67: 0.53 -1.64 0.27; O 136: 1.70 -0.91 1.57; O 148: -1.19 -0.04 2.35; O 146: 0.24 2.26 -1.53; O 82: -1.01 -2.48 -0.62; O 95: -0.53 -0.71 -2.69; Zn 49: 2.02 1.43 -1.76; O 145: 2.35 2.02 0.11; Ga 44: 0.50 -0.59 3.02; O 157: -2.56 1.55 -1.00; Zn 60: 0.64 3.14 0.20; O 128: 1.91 -2.61 -0.85; Zn 54: -1.46 1.90 2.47; In 13: 1.44 -1.62 -2.71; O 102: 2.83 -0.30 -1.99; In 8: 2.94 0.82 1.86; Ga 38: -1.65 -2.20 -2.33; O 100: 1.33 1.04 3.34; O 124: -0.79 3.43 1.50; Ga 26: -2.72 -1.04 2.54; O 99: -3.63 -1.06 0.95", "about_this_form": ["This form came from a search for H on metal, which usually isn't the lowest at this charge: in r²SCAN a hydroxyl beside a metal–metal bond is often lower."], "nuclei": [{"nucleus": "²H of atom 168", "is": "an H on metal", "neighbours_(and_how_many_O_each_metal_has)": "Zn at 1.58 Å (3 O), Zn at 1.74 Å (4 O); nearest O at 2.48 and 2.63 Å", "C_Q_MHz": {"r²SCAN": 0.078, "LAK": 0.081, "HSE06": 0.08}, "η": {"r²SCAN": 0.27, "LAK": 0.27, "HSE06": 0.27}}, {"nucleus": "¹⁷O of atom 95", "is": "the most changed O within 4 Å", "neighbours_(and_how_many_O_each_metal_has)": "Ga at 1.89 Å (4 O), Zn at 2.06 Å (4 O), Zn at 2.08 Å (3 O), In at 2.17 Å (5 O)", "from_the_defect_Å": 2.83, "in_the_perfect_film": "Ga at 1.90 Å (4 O), Zn at 1.93 Å (3 O), Zn at 2.14 Å (4 O), In at 2.19 Å (5 O)", "moved_from_there_Å": 0.07, "in_the_perfect_film_in_r²SCAN": {"C_Q_MHz": 2.37, "η": 0.29}, "C_Q_MHz": {"r²SCAN": 2.53, "LAK": 2.5, "HSE06": 2.62}, "η": {"r²SCAN": 0.5, "LAK": 0.51, "HSE06": 0.46}}, {"nucleus": "⁶⁷Zn of atom 64", "is": "the nearest metal to an H on metal", "neighbours": "O at 1.94, 1.96 and 2.08 Å; H at 1.58 Å; nearest metal Zn at 3.02 Å", "from_the_defect_Å": 1.58, "in_the_perfect_film": "O at 1.89, 1.89 and 1.93 Å; nearest metal Ga at 2.88 Å", "moved_from_there_Å": 0.32, "in_the_perfect_film_in_r²SCAN": {"C_Q_MHz": 50.4, "η": 0.14}, "C_Q_MHz": {"r²SCAN": -19.5, "LAK": -19.8, "HSE06": -20.7}, "η": {"r²SCAN": 0.62, "LAK": 0.6, "HSE06": 0.6}}], "other_atoms_within_4_Å": {"columns": "the atom (and its neighbours), its distance from the defect in Å, C_Q in MHz in the perfect film in r²SCAN, the same here in r²SCAN, LAK and HSE06, and η here in r²SCAN", "rows": ["Zn 67 (4 O and 1 H, was 4 O) 1.74 -27.5 32.6 33.2 33.2 0.89", "O 136 (InGaZn) 2.48 4.85 3.96 3.75 4.14 0.67", "O 148 (Ga2Zn) 2.63 5.11 5.71 5.45 5.83 0.13", "O 146 (Zn4) 2.74 -2.39 -1.97 -1.88 -2.03 0.35", "O 82 (InGaZn) 2.74 4.30 4.44 4.08 4.63 0.64", "Zn 49 (4 O) 3.04 29.9 32.1 32.8 32.3 0.26", "O 145 (In2Zn2) 3.10 -2.95 -3.07 -3.04 -3.21 0.04", "Ga 44 (5 O) 3.12 -8.8 -13.9 -14.0 -14.4 0.70", "O 157 (GaZn2) 3.16 4.11 3.79 3.67 3.89 0.60", "Zn 60 (4 O) 3.21 24.0 22.0 22.3 22.3 0.48", "O 128 (In3Zn) 3.35 -2.24 2.63 2.51 2.76 0.69", "Zn 54 (4 O) 3.44 -17.5 -19.3 -19.5 -20.1 0.67", "In 13 (5 O) 3.47 323 270 267 283 0.70", "O 102 (In2Zn) 3.47 3.34 3.20 2.92 3.39 0.27", "In 8 (6 O) 3.57 -133 -160 -158 -171 0.27", "Ga 38 (4 O) 3.61 -15.9 -15.3 -15.4 -15.9 0.30", "O 100 (In2Ga) 3.75 4.11 3.95 3.62 4.24 0.74", "O 124 (InZn3) 3.82 3.74 3.76 3.52 3.93 0.85", "Ga 26 (4 O) 3.86 -7.4 -7.4 -7.3 -7.5 0.88", "O 99 (Ga2Zn) 3.89 4.97 4.66 4.38 4.82 0.61"]}, "run_times": ["r²SCAN ground state, with core levels and field gradients, in VASP, 2 runs (168 to 169 atoms): 577 to 820 s each on 16 vCPUs (AMD EPYC).", "LAK ground state, with core levels and field gradients, in VASP (169 atoms): 1,094 s on 16 vCPUs (AMD EPYC).", "HSE06 ground state, with core levels and field gradients, in VASP (169 atoms): 3,804 s on 16 vCPUs (AMD EPYC)."]}